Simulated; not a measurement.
{"series": "Binding of H₃SiO₄⁻, to give Sc(III) with n × silicate, at a net charge of +3 − n", "what_changes": "the number of ligands, n", "about": "These values are gathered from the members' own records, and the series may have further members that aren't given here. A pair of members is compared in the methods that have both. The methods disagree on it if two put it in opposite orders, each by more than any stated margin, and it's otherwise too close to tell if one is within that margin. Signs are counted likewise. A percentage is null where the mean size is within the margin. Agreement between methods doesn't show that they're right.", "quantities": [{"quantity": "log₁₀ K of binding, with 12 outer waters", "methods_and_checks": ["Single points in def2-TZVPD and SMD water, with any CCSD(T) in a local approximation (DLPNO) and near its basis limit, on B3LYP-D4's structures and vibrations of the lowest forms that a learned potential proposed, at 25 °C. Any CCSD(T) has ωB97M-V's outer waters. All methods share their arrangements, which scatter by about 6 kJ/mol a solute, so small differences between members may be chance. Against 553 binding constants that were measured, or follow from measured constants, ωB97M-V's values with 12 outer waters were 2.5 powers of ten off on average (50% of their mean size), with a mean error of +1.8. The other methods' average misses were: PBE0-D3(BJ) 3.3, r²SCAN-D4 2.9, CCSD(T) 2.5 (on 131). Between like-charged cases that differ only in the ion or the ligand, the 2741 changes were off by 67% of their measured mean size, and 92% of the 1754 of a power of ten or more had the right sign. Within one oxidation state, the 2708 changes were off by 67% of their measured mean size, and 92% of the 1736 of a power of ten or more had the right sign. The check of ωB97M-V, whose marks were 2 powers of ten, 50% and 85%, was missed."], "members": [{"member": "n = 1", "note": "[Sc(H₂O)₇]³⁺ + H₃SiO₄⁻ ⇌ [Sc(H₃SiO₄)(H₂O)₅]²⁺ + 2 H₂O.", "ωB97M-V": 7.5, "PBE0-D3(BJ)": 9.2, "r²SCAN-D4": 6.5, "CCSD(T)": 8.5}, {"member": "n = 2", "note": "[Sc(H₃SiO₄)(H₂O)₅]²⁺ + H₃SiO₄⁻ ⇌ [Sc(H₃SiO₄)₂(H₂O)₄]⁺ + H₂O.", "ωB97M-V": 7.7, "PBE0-D3(BJ)": 7.8, "r²SCAN-D4": 7.1}], "agreement": {"margin": 0.5, "all methods": {"on_each_member's_sign": {"agree": 2, "disagree": 0}, "on_each_pair's_order": {"agree": 0, "disagree": 1}}, "PBE0-D3(BJ) against ωB97M-V": {"on_each_member's_sign": {"agree": 2, "disagree": 0}, "on_each_pair's_order": {"agree": 0, "disagree": 0, "too_close_to_tell": 1}, "mean_difference": 0.9, "mean_absolute_difference_as_percent_of_the_mean_size": 11.8, "mean_absolute_difference_in_changes_between_members_as_percent_of_their_mean_size": null}, "r²SCAN-D4 against ωB97M-V": {"on_each_member's_sign": {"agree": 2, "disagree": 0}, "on_each_pair's_order": {"agree": 0, "disagree": 0, "too_close_to_tell": 1}, "mean_difference": -0.8, "mean_absolute_difference_as_percent_of_the_mean_size": 10.5, "mean_absolute_difference_in_changes_between_members_as_percent_of_their_mean_size": null}}}, {"quantity": "log₁₀ K of binding, with no outer waters", "methods_and_checks": ["Single points in def2-TZVPD and SMD water, with any CCSD(T) in a local approximation (DLPNO) and near its basis limit, on B3LYP-D4's structures and vibrations of the lowest forms that a learned potential proposed, at 25 °C. Each species' form was chosen by ωB97M-V, allowing for outer waters, and so needn't be its lowest without them, or in another method. Against 553 binding constants that were measured, or follow from measured constants, ωB97M-V's values with no outer waters were 9.3 powers of ten off on average (185% of their mean size), with a mean error of +9.3. The other methods' average misses were: PBE0-D3(BJ) 10.0, r²SCAN-D4 10.1, LC-ωPBE-D3(BJ) 10.4, CCSD(T) 9.1 (on 188). Between like-charged cases that differ only in the ion or the ligand, the 2741 changes were off by 121% of their measured mean size, and 93% of the 1754 of a power of ten or more had the right sign. Within one oxidation state, the 2708 changes were off by 120% of their measured mean size, and 93% of the 1736 of a power of ten or more had the right sign. The check of ωB97M-V, whose marks were 2 powers of ten, 50% and 85%, was missed."], "members": [{"member": "n = 1", "note": "[Sc(H₂O)₇]³⁺ + H₃SiO₄⁻ ⇌ [Sc(H₃SiO₄)(H₂O)₅]²⁺ + 2 H₂O.", "ωB97M-V": 19.6, "PBE0-D3(BJ)": 21.5, "r²SCAN-D4": 20.1, "LC-ωPBE-D3(BJ)": 21.4, "CCSD(T)": 20.6}, {"member": "n = 2", "note": "[Sc(H₃SiO₄)(H₂O)₅]²⁺ + H₃SiO₄⁻ ⇌ [Sc(H₃SiO₄)₂(H₂O)₄]⁺ + H₂O.", "ωB97M-V": 15.2, "PBE0-D3(BJ)": 15.9, "r²SCAN-D4": 16.0, "LC-ωPBE-D3(BJ)": 15.7}], "agreement": {"margin": 0.5, "all methods": {"on_each_member's_sign": {"agree": 2, "disagree": 0}, "on_each_pair's_order": {"agree": 1, "disagree": 0}}, "PBE0-D3(BJ) against ωB97M-V": {"on_each_member's_sign": {"agree": 2, "disagree": 0}, "on_each_pair's_order": {"agree": 1, "disagree": 0}, "mean_difference": 1.3, "mean_absolute_difference_as_percent_of_the_mean_size": 7.5, "mean_absolute_difference_in_changes_between_members_as_percent_of_their_mean_size": 27.3}, "r²SCAN-D4 against ωB97M-V": {"on_each_member's_sign": {"agree": 2, "disagree": 0}, "on_each_pair's_order": {"agree": 1, "disagree": 0}, "mean_difference": 0.65, "mean_absolute_difference_as_percent_of_the_mean_size": 3.7, "mean_absolute_difference_in_changes_between_members_as_percent_of_their_mean_size": 6.8}, "LC-ωPBE-D3(BJ) against ωB97M-V": {"on_each_member's_sign": {"agree": 2, "disagree": 0}, "on_each_pair's_order": {"agree": 1, "disagree": 0}, "mean_difference": 1.15, "mean_absolute_difference_as_percent_of_the_mean_size": 6.6, "mean_absolute_difference_in_changes_between_members_as_percent_of_their_mean_size": 29.5}}}, {"quantity": "the product's shortest bond from the centre to that ligand, in Å", "methods_and_checks": ["B3LYP-D4 in C-PCM water, with no outer waters. Each species' form was chosen by ωB97M-V, allowing for outer waters, and so needn't be its lowest without them, or in another method."], "members": [{"member": "n = 1", "note": "In [Sc(H₃SiO₄)(H₂O)₅]²⁺.", "B3LYP-D4": 1.937}, {"member": "n = 2", "note": "In [Sc(H₃SiO₄)₂(H₂O)₄]⁺.", "B3LYP-D4": 1.967}]}]}